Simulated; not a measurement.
{"formula": "Rb2Pt(CO3)2", "space_group": "C2/m", "property": "band gap", "method": {"name": "HSE06, without phonons or spin–orbit coupling, but for the values that name the coupling", "program": "dft", "known_error": "We have no test on such crystals, and in our tests on nine compounds of Pd, Pt or Ir without moments, none an oxide, fluoride or chloride, HSE06 missed the measured gap by 0.3 eV on average, either way."}, "notes": ["If this gap lies between the filled and the empty d levels of Pt, excitations within that shell can absorb light far below it.", "The change that spin–orbit coupling makes to the gap is from HSE06 made self-consistent with it.", "Coordinates of k are in the reciprocal axes of the conventional cell."], "values": {"band_gap_eV": 3.17, "gap_type": "indirect, but nearly direct", "valence_top_at": "zone-boundary point k = (0.5, 0.5, −0.5)", "conduction_bottom_at": "zone-boundary point k = (0.5, 0.5, 0)", "least_direct_gap_eV": 3.19, "least_direct_gap_at": "zone-boundary point k = (0.5, 0.5, 0)", "band_gap_with_spin_orbit_eV": 3.22, "least_direct_gap_with_spin_orbit_eV": 3.24}, "structure": {"cell": {"a": 12.024, "b": 5.055, "c": 6.348, "beta": 116.38}, "sites": [["Rb", "4i", 0.1934, 0, 0.7079], ["Pt", "2a", 0, 0, 0], ["C", "4i", 0.4984, 0, 0.7766], ["O", "4i", 0.3899, 0, 0.1761], ["O", "8j", 0.0677, 0.2823, 0.2541]], "relaxed_in": "r²SCAN", "starting_structure": "a calculated one from the Alexandria database"}, "ground_state": {"method": "r²SCAN", "program": "dft", "energy_above_hull_meV_per_atom": 21, "band_gap_eV": 1.7, "band_gap_with_spin_orbit_eV": 1.72, "magnetic_order": "none"}, "run_times": {"this_property": ["HSE06 single point with band energies, 2 runs (11 atoms): 11 s (30 k-points, bands at 3 k-points) and 16 s (60 k-points, bands at 5 k-points) on 16 vCPUs (Intel Xeon).", "HSE06+SOC single point with band energies (11 atoms, 30 k-points, bands at 3 k-points): 81 s on 16 vCPUs (Intel Xeon).", "Together these used 29 vCPU-minutes."]}}